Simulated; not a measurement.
{"formula": "NaNbN2", "space_group": "R-3m", "property": "electric field gradients and quadrupole couplings", "method": {"name": "r²SCAN", "program": "dft", "known_error": "In our tests on 74 crystals, 83 quadrupole couplings of various elements lay typically 10% from the measured ones, and within 25% four times in five, though small ones can be far off."}, "notes": ["The gradients are for atoms at rest. Vzz is the tensor's principal value of largest size. A coupling is the size of eQVzz/h, for the isotope's tabulated quadrupole moment Q (Stone, IAEA, INDC(NDS)-0833, 2021).", "The remaining notes are on the crystal's structure and ground state.", "A real form can lie above another if it is made at high pressure or temperature. DFT can also misrank two forms, as r²SCAN puts rutile above anatase, and hcp Co above bcc.", "The gap in r²SCAN is typically 20 to 30% too narrow, by our tests."], "values": {"sites": {"Na": {"Vzz_1e21_V_per_m2": -1.02, "asymmetry": 0.0, "Vzz_axis": "along c", "isotope": "23Na", "quadrupole_coupling_size_MHz": 2.55, "highest_NQR_line_MHz": 1.28}, "Nb": {"Vzz_1e21_V_per_m2": 1.53, "asymmetry": 0.0, "isotope": "93Nb", "quadrupole_coupling_size_MHz": 11.9, "highest_NQR_line_MHz": 1.98}, "N": {"Vzz_1e21_V_per_m2": 0.59, "asymmetry": 0.0, "isotope": "14N", "quadrupole_coupling_size_MHz": 0.29, "highest_NQR_line_MHz": 0.217}}}, "structure": {"cell": {"a": 3.126, "c": 16.883}, "sites": [["Na", "3a", 0, 0, 0], ["Nb", "3b", 0, 0, 0.5], ["N", "6c", 0, 0, 0.2312]], "relaxed_in": "r²SCAN", "starting_structure": "a calculated one from the Materials Project"}, "ground_state": {"method": "r²SCAN", "program": "dft", "energy_above_hull_meV_per_atom": 12, "magnetic_order": "none"}, "notes_on_the_results": {"notes": ["The remaining notes are on the crystal's structure and ground state.", "The crystal lies 12 meV per atom above another structure of this formula, one from our own calculations in space group P2/c."]}, "run_times": {"this_property": ["r²SCAN single point with electric field gradients (4 atoms, 864 k-points): 4 s on 4 vCPUs (AMD EPYC)."]}}